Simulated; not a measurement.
{"formula": "NiTi3Sn2(PO4)6", "space_group": "R3", "property": "dielectric response", "method": {"name": "r²SCAN+U (U = 2.4 eV on Ni and 1.4 eV on Ti) finite displacements for the vibrations and the Born charges, by forces and Berry phases, and HSE06 perturbation theory for the electronic permittivity, at 0 K, in its magnetic order", "program": "dft", "known_error": "In our tests of this method on magnetic insulators in which HSE06 gave a value, most of them with a U, the electronic permittivity was typically 5% from the measured one (12 crystals, whose mean errors reached 10%), and the static one typically 7% (15, many measured at room temperature, whose mean errors reached 21%)."}, "notes": ["Perturbation theory here doesn't take r²SCAN with spin, so the electronic permittivity is HSE06's, on the same structure.", "The indices and the reflectance, at normal incidence, hold well below the gap and above the vibrations, and the polarisability is by Clausius and Mossotti's relation. A single permittivity is a mean over directions, and the single index and the reflectance follow from the mean electronic permittivity. The principal indices are listed lowest first, and the birefringence is their spread.", "Tensors have x along a and y in the plane of a and b, and a Born tensor is that of the atom at its site's listed position, with a row for each direction of the field. An element's sites are numbered in the structure's order.", "The listed frequencies are harmonic, at Γ and transverse, with each degenerate set given once. Stability away from Γ wasn't calculated.", "The static permittivity is for a cell that keeps its shape, so it leaves out any part from a piezoelectric strain.", "The values leave out spin–orbit coupling.", "The remaining notes are on the crystal's structure and ground state.", "In our tests on oxides of divalent Mn or Ni, the gap in r²SCAN with a U was mostly too narrow, by up to 1.8 eV.", "r²SCAN+U can choose the wrong magnetic order, or give one to a crystal that really has none."], "caution": "The crystal's structure or ground state is in some doubt; see the notes after the results.", "values": {"static_permittivity": 12.4, "electronic_permittivity": 3.46, "ionic_permittivity": 8.98, "refractive_index": 1.86, "principal_refractive_indices": [1.848, 1.848, 1.881], "birefringence": 0.033, "reflectance_below_the_gap": 0.09, "electronic_polarisability_Å3_per_formula_unit": 50.2, "static_permittivity_tensor": [[12.3, 0, 0], [0, 12.3, 0], [0, 0, 12.7]], "electronic_permittivity_tensor": [[3.42, 0, 0], [0, 3.42, 0], [0, 0, 3.54]], "born_charges_e": [{"site": "Ni", "mean": 2.29, "tensor": [[2.14, -0.1, 0], [0.1, 2.14, 0], [0, 0, 2.61]]}, {"site": "Ti1", "mean": 5.31, "tensor": [[5.26, 0.03, 0], [-0.03, 5.26, 0], [0, 0, 5.41]]}, {"site": "Ti2", "mean": 6.03, "tensor": [[5.85, -0.5, 0], [0.5, 5.85, 0], [0, 0, 6.4]]}, {"site": "Ti3", "mean": 6.1, "tensor": [[5.89, -0.7, 0], [0.7, 5.89, 0], [0, 0, 6.51]]}, {"site": "Sn1", "mean": 3.18, "tensor": [[2.61, -0.1, 0], [0.1, 2.61, 0], [0, 0, 4.32]]}, {"site": "Sn2", "mean": 2.7, "tensor": [[2.5, -0.04, 0], [0.04, 2.5, 0], [0, 0, 3.1]]}, {"site": "P1", "mean": 4.65, "tensor": [[4.82, 0.43, 1.08], [-0.33, 4.88, -0.69], [0.74, 0.4, 4.24]]}, {"site": "P2", "mean": 4.41, "tensor": [[4.77, 0.49, -0.33], [-0.57, 4.36, -0.24], [0.21, 0.21, 4.09]]}, {"site": "O1", "mean": -2.2, "tensor": [[-1.48, 0.61, -0.73], [0.78, -2.41, 1.45], [-0.75, 1.33, -2.71]]}, {"site": "O2", "mean": -2.43, "tensor": [[-1.6, 1.08, 0.51], [1.1, -3.66, -1.31], [0.66, -1.43, -2.03]]}, {"site": "O3", "mean": -2.32, "tensor": [[-2.1, 1.28, -0.03], [1.31, -2.57, -0.03], [-0.18, 0.16, -2.31]]}, {"site": "O4", "mean": -1.75, "tensor": [[-1.52, 0.18, 0.33], [0.32, -1.83, -0.3], [0.47, -0.39, -1.91]]}, {"site": "O5", "mean": -2.21, "tensor": [[-2.67, 0.08, -1.29], [0.21, -1.25, 0.04], [-1.55, -0.1, -2.7]]}, {"site": "O6", "mean": -2.29, "tensor": [[-1.61, -0.97, -1.06], [-0.88, -2.88, -1.73], [-0.69, -1.2, -2.36]]}, {"site": "O7", "mean": -2.39, "tensor": [[-1.59, -1.03, -0.54], [-1.0, -3.47, -0.99], [-0.64, -1.17, -2.12]]}, {"site": "O8", "mean": -1.99, "tensor": [[-3.33, 0.13, 0.39], [0.42, -1.01, -0.1], [0.15, -0.07, -1.64]]}], "infrared_active_frequencies_cm-1": [66, 72, 93, 101, 117, 133, 137, 144, 149, 149, 161, 173, 174, 181, 191, 203, 215, 229, 229, 240, 250, 258, 261, 278, 284, 288, 298, 308, 319, 325, 346, 355, 360, 378, 386, 402, 426, 436, 442, 446, 456, 474, 531, 543, 551, 558, 562, 572, 589, 593, 626, 630, 649, 671, 881, 927, 961, 967, 982, 1009, 1030, 1044, 1054, 1055, 1067, 1075, 1133, 1138, 1204, 1239], "permittivity_that_each_adds": [0.45, 0.51, 0.01, 0.08, 0.11, 0.4, 0.23, 0.01, 0.03, 0.0, 0.06, 0.23, 0.01, 0.0, 0.07, 0.03, 0.28, 0.22, 0.0, 0.01, 0.38, 0.17, 0.12, 0.04, 0.06, 0.25, 0.04, 0.63, 0.1, 0.49, 1.33, 0.32, 0.61, 0.02, 0.2, 0.06, 0.0, 0.04, 0.03, 0.0, 0.0, 0.0, 0.01, 0.08, 0.0, 0.0, 0.03, 0.0, 0.01, 0.03, 0.05, 0.01, 0.01, 0.0, 0.27, 0.14, 0.05, 0.04, 0.24, 0.05, 0.11, 0.01, 0.09, 0.0, 0.01, 0.01, 0.03, 0.04, 0.02, 0.01], "other_optical_frequencies_cm-1": [], "highest_polar_longitudinal_frequency_cm-1": 1258}, "structure": {"cell": {"a": 8.331, "c": 23.293}, "sites": [["Ni", "3a", 0, 0, 0.0078], ["Ti", "3a", 0, 0, 0.1949], ["Ti", "3a", 0, 0, 0.4967], ["Ti", "3a", 0, 0, 0.7035], ["Sn", "3a", 0, 0, 0.3338], ["Sn", "3a", 0, 0, 0.877], ["P", "9b", 0.0036, 0.29, 0.0984], ["P", "9b", 0.0523, 0.6715, 0.2675], ["O", "9b", -0.006, 0.8069, 0.5449], ["O", "9b", 0.0644, 0.213, 0.7492], ["O", "9b", -0.0112, 0.8181, 0.2607], ["O", "9b", 0.0887, 0.235, 0.051], ["O", "9b", 0.1788, 0.7281, 0.3195], ["O", "9b", 0.1619, 0.4619, 0.8211], ["O", "9b", 0.1345, 0.4921, 0.1155], ["O", "9b", 0.1883, 0.733, 0.6088]], "relaxed_in": "r²SCAN+U (U = 2.4 eV on Ni and 1.4 eV on Ti)", "starting_structure": "a calculated one from the Materials Project"}, "ground_state": {"method": "r²SCAN+U", "program": "dft", "energy_above_hull_meV_per_atom": 4, "magnetic_order": "ferromagnetic", "kind_of_order_is_decided_in_this_method": false}, "notes_on_the_results": {"notes": ["Of the 8.98 that the ions add to the mean permittivity, 1.33 comes from the vibration at 346 cm⁻¹ (kinetic energy 53% O and 43% Ti). The lowest vibration that adds 0.1 or more is at 66 cm⁻¹ (79% Sn and 13% O), and adds 0.45. The polar vibrations' mean frequency, weighted by what each adds and taken over inverse squares, is 165 cm⁻¹.", "The lowest optical vibration's kinetic energy is 79% Sn and 13% O, and the highest one's 66% O and 34% P.", "For comparison, the crystal was relaxed again and calculated wholly in PBEsol, with a U of 6.2 eV on Ni. Its volume there is 0.3% larger. Its gap on the k-mesh is then 2.74 eV. That gives a mean electronic permittivity of 4.04 and a static one of 15.1, with the lowest vibration at 56 cm⁻¹. That relaxation, and any run in PBEsol with phonons or Berry phases, count in this record's times, but not in its values.", "The remaining notes are on the crystal's structure and ground state.", "The crystal's relaxation moved far from the starting structure.", "The lowest calculated mixture of competing phases rests on the fitted energy of Ni, with which that metal's compounds are usually off by 0.1 eV for each of its atoms, and seldom by over 0.3. Alloys and other metal-rich compounds of Ni are left out in r²SCAN+U, and one of them might lower the mixture.", "The magnetic order is undecided, since the lowest states are too close to rank with confidence. The spins lie 8.3 Å or more apart and hardly couple, so they would be paramagnetic at all but the lowest temperatures."]}, "run_times": {"this_property": ["r²SCAN+U finite-difference Γ-point phonons with their ground state (36 atoms, 25 k-points, spin-polarised): 39 min on 16 vCPUs (Intel Xeon).", "r²SCAN+U single point with Berry-phase polarisation, 73 runs (36 atoms, 3×3×3 k-mesh, spin-polarised): 8 to 78 s each on 16 vCPUs, summing to 51 min.", "HSE06 single point (36 atoms, 9 k-points, spin-polarised): 2.5 min on 16 vCPUs (Intel Xeon).", "HSE06 DFPT permittivity and Born charges with their ground state (36 atoms, 9 k-points, further k-points of its own for the field's response, spin-polarised): 9.5 min on 32 vCPUs (Intel Xeon).", "PBEsol+U single point (36 atoms, 25 k-points, spin-polarised): 38 s on 4 vCPUs (Intel Xeon).", "PBEsol+U single point (36 atoms, 98 k-points, spin-polarised): 52 s on 16 vCPUs (Intel Xeon).", "PBEsol+U relaxation (36 atoms, 25 k-points, spin-polarised, 9 steps): 36 s on 16 vCPUs (Intel Xeon).", "PBEsol+U single point with band energies, 3 runs (36 atoms, 98 k-points, spin-polarised): from 28 s (bands at 45 k-points) to 90 s (bands at 52 k-points) on 16 vCPUs, summing to 2.5 min.", "PBEsol+U DFPT Γ-point phonons, permittivity and Born charges with their ground state (36 atoms, 50 k-points, further k-points of its own for the field's response, spin-polarised): 10 min on 16 vCPUs (Intel Xeon).", "Together these used 33 vCPU-hours."]}}